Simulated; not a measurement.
{"formula": "MgCN2", "space_group": "I-42d", "property": "orbital make-up of the electronic states", "method": {"name": "r²SCAN, with Löwdin's projections of the states", "program": "our DFT code", "known_error": "In our tests on 61 crystals, our DFT code and VASP agreed within 0.05 eV on a centre and 1 point on a share nine times in ten, but another choice of orbitals often changes a share by 10 to 60% of itself, and typically moves a centre by 0.1 eV, or by 0.3 for an early metal's d and 0.7 for a metal's p."}, "notes": ["Our DFT code projects the states on free atoms' orbitals, made orthogonal by Löwdin's method, and our own script averages over energy, so counts and shares are approximate.", "A shell's centre is the mean energy of the middle 80% of its filled states, over all its element's atoms, and its marks are the means around their 10% and 90% points. Its count includes its share of the bonds, so a formally empty shell has one too.", "What a shell has below the lowest energy that is counted, as in the 2s bands of N, O and F, is left out, so its count can be short.", "Energies are from the valence-band top, and states are counted down to −12 eV. A shell may have gaps between its marks, so its centre is a mean and needn't be a level. Weight in a distant band can pull a mark far out, and the centre too.", "The shares of the highest filled and the lowest empty state are means over any states that are degenerate with them. Those within 0.3 eV can differ, since a flatter band nearby can outweigh that state.", "The remaining notes are on the crystal's structure and ground state.", "The gap in r²SCAN is typically 20 to 30% too narrow, by our tests."], "caution": "Some of these results are doubtful; see the notes after them.", "structure": {"cell": {"a": 8.897, "c": 5.576}, "sites": [["Mg", "8d", 0.0502, 0.25, 0.125], ["C", "8d", 0.5662, 0.25, 0.125], ["N", "16e", 0.0687, 0.6939, 0.4248]], "relaxed_in": "r²SCAN", "starting_structure": "a guess, made by putting other elements into another crystal's structure, and relaxing or resizing it with learned potentials"}, "values": {"filled_shells": {"C 2p": {"electrons_per_atom": 1.9, "centre_eV": -4.45, "lower_mark_eV": -5.2, "upper_mark_eV": -3.8}, "N 2p": {"electrons_per_atom": 4.2, "centre_eV": -2.95, "lower_mark_eV": -5.8, "upper_mark_eV": -0.3}}, "shares_within_0.3_eV_of_the_valence_band_top_percent": {"N 2p": 97, "C 2p": 1, "the rest": 2}, "shares_within_0.3_eV_of_the_conduction_band_bottom_percent": {"C 2p": 1, "N 2p": 1, "the rest": 97}, "shares_of_the_highest_filled_state_percent": {"N 2p": 98, "C 2p": 1, "the rest": 2}, "shares_of_the_lowest_empty_state_percent": {"N 2p": 1, "C 2p": 1, "the rest": 98}}, "ground_state": {"method": "r²SCAN", "program": "our DFT code", "energy_above_hull_meV_per_atom": 94, "magnetic_order": "none"}, "notes_on_the_results": {"notes": ["The rest of the states lies in shells that aren't named, such as most elements' outer s, or in no orbital, as between the atoms. At the conduction-band bottom it is so large that the named shells are a poor description. Most metals' empty p shells aren't projected on, so their neighbours' counts and shares take in part of that weight.", "The remaining notes are on the crystal's structure and ground state.", "The crystal lies 94 meV per atom above another structure of this formula, one from the Materials Project in space group R-3m."]}, "run_times": {"this_property": ["Our DFT code, r²SCAN single point with density of states (16 atoms, 6×6×6 k-mesh, 12×12×12 k-mesh for the density of states): 27 s on 16 vCPUs (AMD EPYC)."]}}